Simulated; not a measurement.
{"formula": "RbAgZrSe3", "space_group": "P2_1/m", "property": "orbital make-up of the electronic states", "method": {"name": "r²SCAN+rVV10, with Löwdin's projections of the states", "program": "our DFT code", "known_error": "In our tests on 61 crystals, our DFT code and VASP agreed within 0.05 eV on a centre and 1 point on a share nine times in ten, but another choice of orbitals often changes a share by 10 to 60% of itself, and typically moves a centre by 0.1 eV, or by 0.3 for an early metal's d and 0.7 for a metal's p."}, "notes": ["Our DFT code projects the states on free atoms' orbitals, made orthogonal by Löwdin's method, and our own script averages over energy, so counts and shares are approximate.", "A shell's centre is the mean energy of the middle 80% of its filled states, over all its element's atoms, and its marks are the means around their 10% and 90% points. Its count includes its share of the bonds, so a formally empty shell has one too.", "Energies are from the valence-band top, and states are counted down to −12 eV, or −17 for Rb 4p, Zr 4d and Se 4p. A shell may have gaps between its marks, so its centre is a mean and needn't be a level. Weight in a distant band can pull a mark far out, and the centre too.", "The shares of the highest filled and the lowest empty state are means over any states that are degenerate with them. Those within 0.3 eV can differ, since a flatter band nearby can outweigh that state.", "The rest of the states lies in shells that aren't named, such as most elements' outer s, or in no orbital, as between the atoms. Most metals' empty p shells aren't projected on, so their neighbours' counts and shares take in part of that weight.", "These states are calculated without spin–orbit coupling, which would split Rb 4p and Se 4p.", "The remaining notes are on the crystal's structure and ground state.", "r²SCAN+rVV10 puts Cu's and Ag's filled d levels too high, so such a compound's gap is typically 0.6 to 1.1 eV too narrow, and can close."], "structure": {"cell": {"a": 8.643, "b": 3.993, "c": 9.975, "beta": 110.81}, "sites": [["Rb", "2e", 0.2419, 0.25, 0.2737], ["Ag", "2e", 0.0736, 0.25, 0.6037], ["Zr", "2e", 0.6895, 0.25, 0.1585], ["Se", "2e", 0.112, 0.25, 0.8747], ["Se", "2e", 0.5367, 0.25, 0.8646], ["Se", "2e", 0.7386, 0.25, 0.4354]], "relaxed_in": "r²SCAN+rVV10", "starting_structure": "a calculated one, made by putting other elements into a structure from the Materials Project or the Crystallography Open Database and relaxing it with the learned potential PET-OMat"}, "values": {"filled_shells": {"Rb 4p": {"electrons_per_atom": 6.0, "centre_eV": -11.12, "lower_mark_eV": -11.3, "upper_mark_eV": -11.0}, "Ag 4d": {"electrons_per_atom": 9.8, "centre_eV": -4.27, "lower_mark_eV": -5.2, "upper_mark_eV": -2.3}, "Zr 4d": {"electrons_per_atom": 2.7, "centre_eV": null, "lower_mark_eV": null, "upper_mark_eV": -1.4}, "Se 4p": {"electrons_per_atom": 4.8, "centre_eV": -2.61, "lower_mark_eV": -4.6, "upper_mark_eV": -1.0}}, "shares_within_0.3_eV_of_the_valence_band_top_percent": {"Se 4p": 72, "Ag 4d": 16, "Zr 4d": 11, "the rest": 2}, "shares_within_0.3_eV_of_the_conduction_band_bottom_percent": {"Zr 4d": 77, "Se 4p": 12, "Ag 4d": 1, "the rest": 10}, "shares_of_the_highest_filled_state_percent": {"Se 4p": 75, "Ag 4d": 15, "Zr 4d": 10, "the rest": 1}, "shares_of_the_lowest_empty_state_percent": {"Zr 4d": 78, "Se 4p": 9, "the rest": 13}}, "ground_state": {"method": "r²SCAN+rVV10", "program": "our DFT code", "energy_above_hull_meV_per_atom": 0, "magnetic_order": "none"}, "notes_on_the_results": {"notes": ["Part of Zr 4d lies far down, among the s bands, which pull its lower mark down to −9.0 eV, and can pull its centre too, which comes out at −3.20 eV, so neither is given as a value.", "The highest energy at which Rb 4p holds most of the states is −11.00 eV, and the next band begins 5.55 eV above that."]}, "run_times": {"this_property": ["Our DFT code, r²SCAN+rVV10 single point with density of states (12 atoms, 128 k-points, 588-point k-mesh for the density of states): 61 s on 16 vCPUs (Intel Xeon)."]}}